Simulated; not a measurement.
{"formula": "RuOCl2", "space_group": "Immm", "property": "phonon spectrum", "method": {"name": "harmonic phonons by finite displacements in r²SCAN+rVV10", "program": "The DFT code for the forces and phonopy 4.13 for the interpolation, with our own scripts for the force constants and sums", "known_error": "In our tests of r²SCAN on magnetic insulators, mostly with a U, the highest optical frequency at Γ, without any longitudinal shift, was typically 1% from the measured one and at worst 35% (17 crystals), and the entropy, which lacks the spins' part, up to 22% too low (4)."}, "notes": ["Its magnetic state has less symmetry than its space group, as has any distortion that comes with it, which can split modes, and where it makes two kinds of one named point, the softer is listed.", "The LO–TO splitting is from Born charges and ε∞ found by perturbation theory with PBEsol+U, on the crystal as relaxed in PBEsol+U, with a U of 3.5 eV on Ru, so the longitudinal modes and the highest frequency are less sure than the rest.", "The optical frequencies at Γ are without the shift of the longitudinal modes.", "The sums over the modes are given whether or not the crystal survives to each temperature, and leave out anharmonicity, thermal expansion and the spins' part.", "An instability between the calculated wavevectors could be missed, as could a weak one to a uniform strain.", "The Debye temperature is that of a Debye spectrum with the same mean frequency, and can lie far from the usual one, which rests on the sound waves.", "Wavevectors q are in the reciprocal axes of the conventional cell.", "The remaining notes are on the crystal's structure and ground state.", "Without a U, the gap in r²SCAN+rVV10 of a compound with moments on an open d shell can be several times too narrow.", "r²SCAN+rVV10 can choose the wrong magnetic order, or give one to a crystal that really has none."], "caution": "Some of these results are doubtful; see the notes after them.", "values": {"has_imaginary_modes": false, "highest_frequency_cm-1": 912, "optical_frequencies_at_gamma_cm-1": [146, 193, 281, 283, 293, 304, 436, 440, 684], "highest_longitudinal_frequency_at_gamma_cm-1": 838, "frequencies_at_zone_boundary_cm-1": {"q = (0, 0, 1)": [35, 45, 50, 135, 198, 270, 290, 299, 318, 436, 445, 684], "q = (0, 1/2, 1/2)": [95, 98, 108, 181, 271, 281, 292, 298, 331, 336, 352, 846], "q = (1/2, 1/2, 0)": [107, 160, 182, 222, 255, 264, 294, 294, 312, 341, 350, 844], "q = (1/2, 0, 1/2)": [117, 120, 140, 159, 189, 257, 270, 302, 306, 433, 454, 683]}, "dispersion_cm-1": {"(ζ, 0, 0)": {"ζ = 0": [0, 0, 0, 146, 193, 281, 293, 304, 334, 440, 445, 684], "ζ = 1/4*": [64, 97, 140, 153, 175, 247, 284, 297, 335, 436, 450, 684], "ζ = 1/2*": [117, 121, 140, 159, 189, 255, 276, 293, 311, 433, 454, 683], "ζ = 3/4*": [71, 98, 141, 146, 179, 267, 285, 298, 316, 438, 447, 684], "ζ = 1": [35, 45, 50, 135, 198, 270, 290, 299, 318, 436, 445, 684]}, "(0, ζ, 0)": {"ζ = 0": [0, 0, 0, 146, 197, 281, 283, 293, 304, 436, 440, 838], "ζ = 1/4*": [13, 46, 137, 145, 234, 275, 281, 291, 299, 388, 390, 912], "ζ = 1/2*": [92, 95, 113, 181, 271, 281, 292, 298, 331, 336, 352, 846], "ζ = 3/4": [44, 74, 148, 160, 269, 283, 293, 294, 310, 403, 407, 864], "ζ = 1": [35, 45, 50, 135, 198, 270, 290, 299, 318, 436, 445, 684]}, "(0, 0, ζ)": {"ζ = 0": [0, 0, 0, 146, 193, 281, 283, 302, 304, 436, 443, 684], "ζ = 1/4*": [13, 18, 19, 144, 193, 276, 288, 298, 309, 436, 444, 684], "ζ = 1/2*": [24, 32, 36, 140, 196, 273, 294, 294, 313, 436, 444, 684], "ζ = 3/4*": [32, 42, 47, 137, 197, 271, 291, 298, 317, 436, 445, 684], "ζ = 1": [35, 45, 50, 135, 198, 270, 290, 299, 318, 436, 445, 684]}}, "density_of_states": {"bin_width_cm-1": 50, "percent_of_modes": [2, 6, 14, 13, 5, 26, 12, 6, 7, 0, 0, 0, 0, 1, 1, 1, 2, 4, 1]}, "mean_frequency_cm-1": 291, "mean_frequency_by_element_cm-1": {"Ru": 221, "O": 500, "Cl": 222}, "debye_temperature_of_the_mean_frequency_K": 559, "widest_gap_cm-1": 229, "branch_groups": [{"branches": 11, "range_cm-1": [0, 454], "kinetic_energy_percent": {"Cl": 55, "Ru": 27, "O": 19}}, {"branches": 1, "range_cm-1": [683, 912], "kinetic_energy_percent": {"O": 92}}], "zero_point_energy_meV_per_atom": 54.2, "vibrational_free_energy_meV_per_atom": {"50 K": 54, "100 K": 52, "200 K": 40, "298 K": 19, "600 K": -82, "1000 K": -273}, "vibrational_entropy_J_per_K_mol_atoms": {"50 K": 1.9, "100 K": 6.4, "200 K": 16.1, "298 K": 23.9, "600 K": 39.5, "1000 K": 51.8}, "isochoric_heat_capacity_J_per_K_mol_atoms": {"50 K": 3.6, "100 K": 10.1, "200 K": 17.7, "298 K": 20.8, "600 K": 23.6, "1000 K": 24.4}, "isochoric_specific_heat_at_298_K_J_per_g_K": 0.442, "mean_on_site_force_constant_N_per_m": {"Ru": 415, "O": 290, "Cl": 116}, "rms_displacement_along_one_axis_at_298_K_Å": null, "rms_displacement_along_one_axis_at_0_K_Å": null, "rms_displacement_by_axis_at_298_K_Å": null}, "structure": {"cell": {"a": 3.533, "b": 3.662, "c": 11.233}, "sites": [["Ru", "2a", 0, 0, 0], ["O", "2d", 0.5, 0, 0.5], ["Cl", "4j", 0.5, 0, 0.1432]], "relaxed_in": "r²SCAN+rVV10", "starting_structure": "a calculated one from the Materials Project"}, "ground_state": {"method": "r²SCAN+rVV10", "program": "dft", "energy_above_hull_meV_per_atom": 0, "magnetic_order": "antiferromagnetic"}, "notes_on_the_results": {"notes": ["The force constants are from frozen waves at 6 distinct wavevectors, on a superlattice that is at least 7 Å across. One 10.5 Å across wasn't run, since it might have passed our limits on one calculation's memory, time or number of runs. One further wave was calculated apart, and the interpolation doesn't use it.", "No mode is imaginary at the wavevectors that were calculated. Between them the interpolation dips to 24i cm⁻¹ in a few modes, which is probably its own error. Calculated directly at q = (0, 1/6, 1/6), where it gave 24i, the lowest mode is 30 cm⁻¹. At its other dips, calculated directly, the lowest mode is 44 cm⁻¹ at q = (0, 1/4, 1).", "The zone's boundary is listed only where a wave doubles the cell. The softest mode there has 57% of its kinetic energy on Ru and 35% on Cl, and moves the atoms mostly along b.", "The displacements are unsettled and may be far off, and the sums at 50 to 200 K are less sure than the rest, since they rest on the longest waves, which the interpolation makes too soft.", "The forces are those of its calculated antiferromagnetic order at 0 K.", "The dispersion's lines are in the reciprocal axes of the conventional cell, and run from Γ up to the wave that doubles the primitive cell. A point with * is interpolated, which is least sure for the lowest branches, and can make a real mode imaginary. At ζ = 0 the longitudinal modes have their shift for that direction. On a superlattice under 10 Å across, a low mode with * can be off by half or more, as one was in our test of HfVGe. The moments make some equivalent directions unlike. Each line is only one of those, and its indices don't say which. Here the interpolation may well make the lowest modes too soft.", "The remaining notes are on the crystal's structure and ground state.", "The ground state leaves out spin–orbit coupling, which is strong on Ru, and can change or remove the moments, and with them the order and any gap."]}, "run_times": {"this_property": ["r²SCAN+rVV10 single point, 53 runs (spin-polarised): from 14 s (8 atoms, 432 k-points) to 1.9 min (64 atoms, 54 k-points) on 16 vCPUs (AMD EPYC), summing to 35 min.", "PBEsol+U single point, 4 runs (8 atoms, spin-polarised): from 5 s (36 k-points, light settings) to 10 s (80 k-points) on 4 vCPUs (AMD EPYC), summing to 29 s.", "PBEsol+U search for the lowest filling of the orbitals, 2 runs (8 atoms, spin-polarised, light settings): 3 s (16 k-points) and 4 s (24 k-points) on 4 vCPUs (AMD EPYC).", "PBEsol+U relaxation, 2 runs (8 atoms, spin-polarised): 14 s (60 k-points, 5 steps) and 23 s (80 k-points, 9 steps) on 4 vCPUs (AMD EPYC).", "PBEsol+U relaxation (8 atoms, 288 k-points, spin-polarised, 5 steps): 12 s on 16 vCPUs (AMD EPYC).", "PBEsol+U single point with band energies, 3 runs (8 atoms, 288 k-points, spin-polarised): from 9 s (bands at 75 k-points) to 12 s (bands at 138 k-points) on 16 vCPUs (AMD EPYC), summing to 31 s.", "PBEsol+U single point with band energies (8 atoms, 288 k-points, bands at 30 k-points, spin-polarised): 21 s on 4 vCPUs (AMD EPYC).", "PBEsol+U DFPT permittivity and Born charges with their ground state (8 atoms, 144 k-points, further k-points of its own for the field's response, spin-polarised): 56 s on 16 vCPUs (AMD EPYC).", "phonopy, phonon spectrum and thermal properties from given force constants (4 atoms): 2 s on 4 vCPUs (AMD EPYC).", "phonopy, phonon density of states from given force constants (4 atoms): 2 s on 4 vCPUs (AMD EPYC).", "phonopy, phonon dispersion from given force constants (4 atoms): 1 s on 4 vCPUs (AMD EPYC).", "Together these used 9.8 vCPU-hours."]}}